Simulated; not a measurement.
{"formula": "K3NdHo2S6", "space_group": "C2/m", "property": "band gap", "method": {"name": "HSE06, without phonons or spin–orbit coupling", "program": "our DFT code", "known_error": "In our tests on six semiconductors with 4f electrons in the core, HSE06's gap was narrower than the measured one, mostly an edge of absorption, by 0.35 eV on average and by up to 0.6."}, "notes": ["Real 4f levels can lie within the gap, and absorb light below it.", "Coordinates of k are in the reciprocal axes of the conventional cell.", "The remaining notes are on the crystal's structure and ground state.", "Nd and Ho are calculated as trivalent, with their 4f electrons held in the core, so those moments and levels are left out. Their PAW files are pslibrary's, regenerated with an added f projector that was set by agreement with VASP."], "values": {"band_gap_eV": 3.19, "gap_type": "indirect", "valence_top_at": "Γ", "conduction_bottom_at": "zone-boundary point k = (0, 1, 0)", "least_direct_gap_eV": 3.59, "least_direct_gap_at": "zone-boundary point k = (0.5, 0.5, −0.5)"}, "structure": {"cell": {"a": 7.023, "b": 12.167, "c": 7.641, "beta": 107.87}, "sites": [["K", "2a", 0, 0, 0], ["K", "4g", 0, 0.335, 0], ["Nd", "2d", 0, 0.5, 0.5], ["Ho", "4h", 0, 0.1669, 0.5], ["S", "4i", 0.2251, 0, 0.7054], ["S", "8j", 0.2404, 0.3283, 0.7057]], "relaxed_in": "r²SCAN+rVV10", "starting_structure": "a calculated one from the Alexandria database"}, "ground_state": {"method": "r²SCAN+rVV10", "program": "our DFT code", "energy_above_hull_meV_per_atom": 5, "band_gap_eV": 2.59, "magnetic_order_without_4f_moments": "none"}, "run_times": {"this_property": ["Our DFT code, HSE06 single point with band energies (12 atoms, 36 k-points, bands at 3 k-points): 3.4 min on 16 vCPUs (Intel Xeon)."]}}